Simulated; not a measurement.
{"formula": "Fr5AmO6", "space_group": "C2/m", "property": "orbital make-up of the electronic states", "method": {"name": "r²SCAN, with Löwdin's projections of the states", "program": "our DFT code", "known_error": "In our tests on 61 crystals, our DFT code and VASP agreed within 0.05 eV on a centre and 1 point on a share nine times in ten, but another choice of orbitals often changes a share by 10 to 60% of itself, and typically moves a centre by 0.1 eV, or by 0.3 for an early metal's d and 0.7 for a metal's p."}, "notes": ["Our DFT code projects the states on free atoms' orbitals, made orthogonal by Löwdin's method, and our own script averages over energy, so counts and shares are approximate.", "A shell's centre is the mean energy of the middle 80% of its filled states, over all its element's atoms, and its marks are the means around their 10% and 90% points. Its count includes its share of the bonds, so a formally empty shell has one too.", "What a shell has below the lowest energy that is counted, as in the 2s bands of N, O and F, is left out, so its count can be short.", "Energies are from the valence-band top, and states are counted down to −12 eV. A shell may have gaps between its marks, so its centre is a mean and needn't be a level. Weight in a distant band can pull a mark far out, and the centre too.", "In reality the 5f states of Am are much changed by spin–orbit coupling and by correlation, which are left out, so their figures are only a rough guide.", "The shares of the highest filled and the lowest empty state are means over any states that are degenerate with them. Those within 0.3 eV can differ, since a flatter band nearby can outweigh that state.", "The rest of the states lies in shells that aren't named, such as most elements' outer s, or in no orbital, as between the atoms. Most metals' empty p shells aren't projected on, so their neighbours' counts and shares take in part of that weight.", "The d shell of Am is wide enough to take in part of the neighbours' states, so its weight in the filled states can be too high.", "The remaining notes are on the crystal's structure and ground state.", "Nearly all the compounds of Am and Fr from which the hull is built are copies of like elements' compounds, so a missing competing phase is likelier than usual.", "A partly filled 5f shell has several states in r²SCAN, and a calculation can end in one that is up to 0.1 eV per atom above the lowest, with another gap and another ranking of the magnetic orders. In our tests against measurement, r²SCAN bound trivalent americium too weakly, by about 0.8 eV for each Am atom, and tetravalent by 0.4. So it can make americium divalent where it really isn't.", "The ground state's moments on americium are the spins alone, without the orbital moments that spin–orbit coupling brings. In trivalent americium, the usual kind, the orbital moment cancels the spin, so americium may really have no moment.", "r²SCAN puts the filled 5f levels of americium too high and the empty ones too low, so the real gap may be much wider than r²SCAN's, as it was by 1.5 to 2 eV in our tests of three dioxides.", "r²SCAN can choose the wrong magnetic order, or give one to a crystal that really has none."], "caution": "The crystal's structure or ground state is in some doubt; see the notes after the results.", "values": {"filled_shells": {"Am 6d": {"electrons_per_atom": 1.7, "centre_eV": -3.39, "lower_mark_eV": -7.0, "upper_mark_eV": -2.7}, "Am 5f": {"electrons_per_atom": 5.7, "centre_eV": -2.25, "lower_mark_eV": -3.1, "upper_mark_eV": -0.8}, "O 2p": {"electrons_per_atom": 4.8, "centre_eV": -2.2, "lower_mark_eV": -3.7, "upper_mark_eV": -1.1}}, "shares_within_0.3_eV_of_the_valence_band_top_percent": {"O 2p": 48, "Am 5f": 47, "the rest": 5}, "shares_within_0.3_eV_of_the_conduction_band_bottom_percent": {"Am 5f": 62, "O 2p": 34, "the rest": 4}, "shares_of_the_highest_filled_state_percent": {"O 2p": 51, "Am 5f": 45, "the rest": 4}, "shares_of_the_lowest_empty_state_percent": {"Am 5f": 65, "O 2p": 30, "the rest": 5}, "other_spins_edge_below_the_valence_band_top_eV": 0.92, "other_spins_edge_above_the_conduction_band_bottom_eV": 0.97, "top_and_bottom_have_opposite_spins": false}, "structure": {"cell": {"a": 7.225, "b": 12.658, "c": 6.984, "beta": 109.22}, "sites": [["Fr", "2a", 0, 0, 0], ["Fr", "4g", 0, 0.3375, 0], ["Fr", "4h", 0, 0.1665, 0.5], ["Am", "2d", 0, 0.5, 0.5], ["O", "4i", 0.3317, 0, 0.6905], ["O", "8j", 0.1727, 0.3887, 0.6766]], "relaxed_in": "r²SCAN", "starting_structure": "a guess, made by putting other elements into another crystal's structure, with its cell estimated from like compounds, by learned potentials and a fit to DFT's volumes"}, "ground_state": {"method": "r²SCAN", "program": "our DFT code", "energy_above_hull_meV_per_atom": 0, "magnetic_order": "ferromagnetic", "kind_of_order_is_decided_in_this_method": false}, "notes_on_the_results": {"notes": ["The remaining notes are on the crystal's structure and ground state.", "The magnetic order is undecided, since the lowest states are too close to rank with confidence.", "The gap depends on the order: in r²SCAN and on the same k-points, another state, with opposed spins and no net moment, has a gap that is 0.08 eV wider.", "Spin–orbit coupling takes the ground state's largest spin moment from 2.49 to 0.22 μB."]}, "run_times": {"this_property": ["Our DFT code, r²SCAN single point with density of states (12 atoms, 5×5×5 k-mesh, 9×9×9 k-mesh for the density of states, spin-polarised): 2.5 min on 16 vCPUs (Intel Xeon)."]}}